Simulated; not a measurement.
{"film": "borosilicate glass with four B to 15 Si", "guest": "Ti", "method": "Plane-wave PAW DFT in our DFT code, at Γ, in fixed periodic cells with one added atom of the guest. Many starts were proposed by a learned potential, and r²SCAN found every structure here, with a cutoff of 330 eV, coarse grids and a held total spin. Energies are single points at those structures, with a free spin and the program's search for lower electronic states, in r²SCAN, r²SCAN+rVV10 and PBEsol at 570 eV, and in HSE06 and DD-PBE0 at 510 eV. (The cutoffs are smooth, and the program's warnings quote their upper ends, 10% higher.) Another method may prefer another site, spin or path than r²SCAN's. DD-PBE0 is PBE0 with 1/ε∞ of exact exchange, here 0.47. A full shell with a wide gap was tested for a magnetic state only in r²SCAN. There is no spin–orbit coupling, and no thermal or zero-point term. A cell's highest filled and lowest empty Kohn–Sham levels are given where they lie at the guest, shifted for its images, which can put them outside the gap.", "cells": "The film is modelled by 5 periodic cells, with no surface, which were chosen from 12 for a low energy and a wide gap. Each was built from chosen groups, with no dangling bond, by Wooten, Winer and Weaire's bond switching on our own rough springs, at a chosen 2.12 g/cm³, so its chemistry is assumed, and a deposited film has more defects. The learned potential PET-MAD-S 1.6 then relaxed each, with or without a brief anneal, and kept whichever of 40 or more local disturbances lowered it, and r²SCAN+rVV10 relaxed it to zero stress. This record uses 2 of them.", "check_against_measurements": "We found no measured energy of solution or charge level to check these against. Ten ions' bonds in silica, two silicate glasses and As₂Se₃ were a mean of 3.7% from those in X-ray absorption, and mostly too long, which missed our mark of 3%. The measured ions have compensating charges nearby, which these lack, and six are in a glass of another composition.", "known_errors": "Cells scatter by a median 0.14 eV, and in 10 trials another seed's first search moved the stablest energy by a mean of 0.15 eV (each about 6% of a typical one), and at worst by 0.65 eV. In cells four times as large, 9 energies at charge +1 moved by a mean of 0.02 eV (about 1%), 16 at +2 by 0.10 eV (2%), and 10 at higher charges by 0.25 eV (5%), and at worst by 0.53 eV. About a tenth of charged sites have a potential that is centred away from the guest, and can be further off. VASP's r²SCAN, at the same structures, differed from 21 energies of solution by a mean of 0.04 eV (1.5%). A search twice as hard found a site over 0.1 eV lower for 16 of 81 charges, and ended that much higher for 3. Real films have rarer and deeper sites, and other defects, than a few small cells do, and their density may differ.", "film_alone": {"atoms_in_a_cell": {"Si": 30, "B": 8, "O": 72}, "density_g_per_cm3": 2.11, "r²SCAN_permittivity_at_Γ_as_a_median_of_three_cells": {"static": 3.62, "optical": 2.11}, "gap_at_Γ_eV": {"r²SCAN": 6.36, "r²SCAN+rVV10": 6.22, "PBEsol": 5.68, "HSE06": 7.48, "DD-PBE0": 10.54}}, "definitions": "An energy of solution is that of moving one atom from its own crystal (hcp Ti, relaxed in each semilocal method on a dense mesh), or from the vacuum, to the lowest site found in a cell. Any electrons go to or from the middle of that method's gap. A real contact sets another Fermi level, and each eV higher adds the charge × 1 eV, so a negative energy needn't mean that the metal dissolves. A charge is the whole cell's, and needn't be the guest's oxidation state. Its images are corrected by Kumagai and Oba's scheme. Charges from 0 to +3 were tried. A learned potential relaxed over 100 starts in a cell, in its voids and its bonds, and at each charge r²SCAN relaxed the lowest few and some others. The guest replaces no atom, so a slow reaction with the film could end lower. A charge has values only if r²SCAN leaves no loose electron, hole or spin in the film in at least half of the cells, though the film's own bonds may take up or give a pair of electrons. A level under 0 or over the gap lies in a band. Two of the film's atoms count as bonded up to 0.33 Å over their covalent radii's sum, unless both are Si, Ge, B or P and they share two or more N, O or C neighbours. A bond is listed as broken or made only if their distance also changes by over 0.5 Å, and a metal's contacts with metals, Si or Ge aren't listed.", "stablest_charge_at_mid-gap": {"r²SCAN": "+1", "r²SCAN+rVV10": "+1", "PBEsol": "0", "HSE06": "+2", "DD-PBE0": "+2"}, "its_mean_energy_of_solution_eV": {"from_its_crystal": {"r²SCAN": 1.52, "r²SCAN+rVV10": 1.4, "PBEsol": 1.8}, "from_the_free_atom": {"r²SCAN": -3.12, "r²SCAN+rVV10": -3.47, "PBEsol": -4.02, "HSE06": -3.33, "DD-PBE0": -4.09}}, "references'_moments_μB": {"the_free_atom": {"r²SCAN": 4.0, "r²SCAN+rVV10": 4.0, "PBEsol": 4.0, "HSE06": 2.0, "DD-PBE0": 2.0}}, "mean_charge_levels_over_the_valence_edge_eV": {"r²SCAN": {"+3/+2": 0.65, "+2/+1": 2.91, "+1/0": 3.34}, "r²SCAN+rVV10": {"+3/+2": 0.68, "+2/+1": 2.91, "+1/0": 3.35}, "PBEsol": {"+3/+2": 0.81, "+2/+1": 2.17, "+1/0": 2.78}, "HSE06": {"+3/+2": 1.34, "+2/+1": 3.96, "+1/0": 4.43}, "DD-PBE0": {"+3/+2": 2.94, "+2/+1": 6.4, "+1/0": 6.78}}, "methods_agree_on": {"the_stablest_charge": false, "the_sign_from_its_crystal": true, "the_sign_from_the_free_atom": true}, "by_charge": {"0": {"mean_from_its_crystal_eV": {"r²SCAN": 1.68, "r²SCAN+rVV10": 1.64, "PBEsol": 1.8}, "mean_from_the_free_atom_eV": {"r²SCAN": -2.96, "r²SCAN+rVV10": -3.24, "PBEsol": -4.02, "HSE06": -2.43, "DD-PBE0": -1.45}, "r²SCAN_lowest_sites": {"cell 1": {"from_its_crystal_eV": 1.64, "film's_bonds_changed": {"broken": {"Si–O": 2, "B–O": 1}, "made": {"Si–B": 1}}, "neighbours_Å": "O 1.77, O 1.78, O 1.79, Si 2.64", "guest's_Bader_charge_e": 2.09, "cell's_moment_μB": 0, "highest_filled_level": {"over_the_film's_valence_edge_eV": 1.35, "share_on_the_guest": 0.31}, "lowest_empty_level": {"over_the_film's_valence_edge_eV": 4.59, "share_on_the_guest": 0.74}, "atoms_within_3.6_Å_of_the_guest_xyz": "O 0.52 1.32 1.04; O 0.90 -1.46 0.47; O -1.77 -0.29 0.07; Si 0.28 1.36 -2.25; B -2.59 0.79 0.21; Si 1.46 -2.29 1.74; O -2.87 1.50 -0.91; Si 1.14 2.25 2.26; O -0.16 2.90 -1.83; O -3.04 1.13 1.45; O 3.20 -0.44 -1.52"}, "cell 2": {"from_its_crystal_eV": 1.73, "film's_bonds_changed": {"broken": {"B–O": 2}, "made": {"B–B": 1}}, "neighbours_Å": "O 1.85, O 1.87, O 2.08, O 2.13, B 2.25", "guest's_Bader_charge_e": 1.92, "cell's_moment_μB": 0, "highest_filled_level": {"over_the_film's_valence_edge_eV": 3.65, "share_on_the_guest": 0.46}, "lowest_empty_level": {"over_the_film's_valence_edge_eV": 5.24, "share_on_the_guest": 0.7}, "atoms_within_3.6_Å_of_the_guest_xyz": "O -1.58 -0.92 -0.28; O 1.55 -0.08 1.04; O 0.85 -0.59 -1.80; O -0.74 1.97 -0.32; B 0.92 0.85 -1.87; B -0.57 1.57 -1.72; O 2.18 1.29 -1.49; O -1.16 2.20 2.16; O -1.78 1.46 -2.36; Si -1.61 2.86 0.75; Si 3.13 -0.33 1.21; Si -2.66 -1.78 -1.10; Si 1.59 -1.98 -2.26; O 1.09 -3.04 -1.15"}}}, "+1": {"mean_from_its_crystal_eV": {"r²SCAN": 1.52, "r²SCAN+rVV10": 1.4, "PBEsol": 1.87}, "mean_from_the_free_atom_eV": {"r²SCAN": -3.12, "r²SCAN+rVV10": -3.47, "PBEsol": -3.96, "HSE06": -3.11, "DD-PBE0": -2.96}, "r²SCAN_lowest_sites": {"cell 1": {"from_its_crystal_eV": 1.58, "charge_correction_in_that_eV": 0.45, "film's_bonds_changed": {"broken": {"Si–O": 1}}, "neighbours_Å": "O 1.78, O 1.99, O 2.08, O 2.09, O 2.21, O 2.46", "guest's_Bader_charge_e": 1.99, "cell's_moment_μB": 1.0, "guest's_Hirshfeld_moment_μB": 0.86, "highest_filled_level": {"over_the_film's_valence_edge_eV": 2.03, "share_on_the_guest": 0.65}, "lowest_empty_level": {"over_the_film's_valence_edge_eV": 3.62, "share_on_the_guest": 0.77}, "atoms_within_3.6_Å_of_the_guest_xyz": "O 0.19 1.14 -1.35; O -1.70 -0.91 -0.48; O 0.62 -1.84 -0.76; O -0.69 1.47 1.32; O 1.65 0.86 1.20; O 0.46 -1.70 1.72; Si 1.52 -2.23 0.57; Si 0.77 2.11 1.76; B -2.90 -0.21 -0.47; Si -1.10 -2.57 -1.24; O -2.93 1.07 0.05; O 2.86 -1.31 0.65; Si -2.31 1.87 1.30; Si 0.03 1.41 -2.95; Si 3.16 0.27 0.87"}, "cell 2": {"from_its_crystal_eV": 1.47, "charge_correction_in_that_eV": 0.48, "film's_bonds_changed": {"broken": {"B–O": 2}, "made": {"B–B": 1}}, "neighbours_Å": "O 1.83, O 1.83, O 2.12, O 2.13", "guest's_Bader_charge_e": 2.04, "cell's_moment_μB": 1.0, "guest's_Hirshfeld_moment_μB": 0.87, "highest_filled_level": {"over_the_film's_valence_edge_eV": 1.08, "share_on_the_guest": 0.78}, "lowest_empty_level": {"over_the_film's_valence_edge_eV": 3.3, "share_on_the_guest": 0.73}, "atoms_within_3.6_Å_of_the_guest_xyz": "O -1.54 -0.88 -0.45; O 1.63 0.06 0.85; O 0.90 -0.43 -1.86; O -0.71 1.93 -0.54; B 1.04 0.95 -2.12; B -0.52 1.73 -1.95; O -1.02 2.29 1.91; Si -1.55 2.93 0.53; O 1.10 -2.89 -1.31; O 2.28 1.42 -2.06; Si 3.23 -0.20 1.00; Si -2.62 -1.76 -1.28; Si 1.62 -1.84 -2.42"}}}, "+2": {"mean_from_its_crystal_eV": {"r²SCAN": 1.79, "r²SCAN+rVV10": 1.61, "PBEsol": 2.54}, "mean_from_the_free_atom_eV": {"r²SCAN": -2.85, "r²SCAN+rVV10": -3.27, "PBEsol": -3.28, "HSE06": -3.33, "DD-PBE0": -4.09}, "r²SCAN_lowest_sites": {"cell 1": {"from_its_crystal_eV": 1.87, "charge_correction_in_that_eV": 1.74, "film's_bonds_changed": "none", "neighbours_Å": "O 2.17, O 2.18, O 2.19, O 2.23, O 2.23, O 2.31", "guest's_Bader_charge_e": 1.59, "cell's_moment_μB": 2.0, "guest's_Hirshfeld_moment_μB": 1.72, "highest_filled_level": {"over_the_film's_valence_edge_eV": 1.3, "share_on_the_guest": 0.83}, "lowest_empty_level": {"over_the_film's_valence_edge_eV": 3.04, "share_on_the_guest": 0.76}, "atoms_within_3.6_Å_of_the_guest_xyz": "O -0.87 -1.85 0.71; O 1.48 1.47 0.65; O 0.14 0.29 -2.16; O -0.98 1.66 1.12; O 1.00 -1.90 -0.60; O -2.00 -0.48 -1.06; B 0.06 -2.68 0.06; Si 0.46 2.06 1.82; Si -2.42 -1.56 0.13; Si -1.45 -0.04 -2.56; B -1.76 2.42 0.23; O -1.22 2.64 -0.99; Si 1.72 0.19 -2.67; O 2.60 0.95 -1.57; Si 2.66 2.03 -0.38; B 1.83 -2.31 -1.69; O 0.66 1.16 3.14; O -3.26 -0.78 1.25"}, "cell 2": {"from_its_crystal_eV": 1.71, "charge_correction_in_that_eV": 1.78, "film's_bonds_changed": "none", "neighbours_Å": "O 2.14, O 2.20, O 2.23, O 2.27, O 2.37, O 2.69", "guest's_Bader_charge_e": 1.62, "cell's_moment_μB": 2.0, "guest's_Hirshfeld_moment_μB": 1.77, "highest_filled_level": {"over_the_film's_valence_edge_eV": 1.09, "share_on_the_guest": 0.85}, "lowest_empty_level": {"over_the_film's_valence_edge_eV": 3.0, "share_on_the_guest": 0.8}, "atoms_within_3.6_Å_of_the_guest_xyz": "O -2.11 0.33 0.09; O 1.94 0.70 0.76; O 1.17 -1.42 -1.26; O -0.33 -2.14 0.66; O 0.14 0.41 2.33; O -1.33 0.12 -2.34; O -1.06 2.65 0.41; Si 0.90 -2.75 -0.30; Si 1.79 0.37 2.38; Si -2.25 1.71 1.04; Si -2.72 0.19 -1.49; B 2.92 1.13 -0.14; O 3.13 0.36 -1.23; Si 2.60 -0.94 -2.02; B -0.84 0.91 3.21; O -1.97 1.37 2.59"}}}, "+3": {"mean_from_its_crystal_eV": {"r²SCAN": 4.32, "r²SCAN+rVV10": 4.04, "PBEsol": 4.57}, "mean_from_the_free_atom_eV": {"r²SCAN": -0.33, "r²SCAN+rVV10": -0.84, "PBEsol": -1.25, "HSE06": -0.93, "DD-PBE0": -1.76}, "r²SCAN_lowest_sites": {"cell 1": {"from_its_crystal_eV": 4.47, "charge_correction_in_that_eV": 3.85, "film's_bonds_changed": "none", "neighbours_Å": "O 2.08, O 2.14, O 2.15, O 2.21, O 2.23, O 2.25, O 2.27, O 2.38", "guest's_Bader_charge_e": 2.03, "cell's_moment_μB": 1.0, "guest's_Hirshfeld_moment_μB": 0.91, "highest_filled_level": {"over_the_film's_valence_edge_eV": -1.42, "share_on_the_guest": 0.82}, "lowest_empty_level": {"over_the_film's_valence_edge_eV": 0.03, "share_on_the_guest": 0.78}, "atoms_within_3.6_Å_of_the_guest_xyz": "O -0.06 -0.18 -2.07; O -1.07 1.04 1.54; O 1.85 0.64 -0.91; O 1.39 1.06 1.35; O 0.98 -1.99 -0.23; O -0.81 -1.77 1.12; O -2.05 -0.69 -0.68; O -1.21 1.98 -0.55; B -1.84 1.86 0.67; B 0.04 -2.71 0.50; Si 1.59 -0.11 -2.35; Si -1.70 -0.41 -2.29; Si 0.25 1.55 2.45; Si 2.41 1.74 0.22; Si -2.43 -1.68 0.63; B 1.81 -2.51 -1.27; O 2.13 -1.62 -2.25"}, "cell 2": {"from_its_crystal_eV": 4.17, "charge_correction_in_that_eV": 3.75, "film's_bonds_changed": "none", "neighbours_Å": "O 2.07, O 2.12, O 2.15, O 2.15, O 2.26, O 2.28, O 2.45, O 2.61", "guest's_Bader_charge_e": 2.05, "cell's_moment_μB": 1.0, "guest's_Hirshfeld_moment_μB": 0.93, "highest_filled_level": {"over_the_film's_valence_edge_eV": -1.72, "share_on_the_guest": 0.85}, "lowest_empty_level": {"over_the_film's_valence_edge_eV": -0.05, "share_on_the_guest": 0.81}, "atoms_within_3.6_Å_of_the_guest_xyz": "O 0.98 -0.85 1.61; O 0.15 1.03 -1.85; O -1.19 -1.48 1.00; O -1.01 1.89 -0.18; O 0.62 -1.55 -1.52; O -1.74 -0.79 -1.24; O 1.92 1.24 0.89; B -0.95 1.87 -1.56; O -1.14 1.14 2.05; Si -0.30 -1.62 2.38; Si -2.55 -1.49 0.07; Si -0.86 -1.73 -2.32; Si 2.29 0.11 2.04; Si -1.62 2.51 1.27; Si 1.69 1.45 -2.39; O 2.51 0.07 -2.19; Si 2.10 -1.48 -2.38"}}}}, "doubts": ["Some of these results are doubtful; see the notes after them."], "notes_on_the_results": {"doubts": ["No lower charge than the stablest was tried."]}, "run_times": ["the guest's starting places, by geometry alone, 2 runs: 8 to 9 s each on 4 vCPUs (AMD EPYC 9755).", "relaxations with a learned potential, and not DFT, 16 runs (111 atoms): 8 to 28 s each on one shared H100.", "relaxations at each charge, in r²SCAN at the searches' cutoff, in our DFT code, 2 runs (111 atoms): 257 to 267 s each on one H100.", "single points in r²SCAN, then r²SCAN+rVV10, then PBEsol, with the search for lower states, in our DFT code, 10 runs (110 to 111 atoms): 58 to 419 s each on 8 vCPUs (AMD EPYC, AMD EPYC 9755).", "single points in HSE06, then DD-PBE0, with the search for lower states, in our DFT code, 2 runs (110 atoms): 16 to 19 s each on one H200.", "relaxations at each charge, in r²SCAN at the searches' cutoff, in our DFT code, 2 runs (111 atoms): 1,210 to 1,583 s each on 4 vCPUs (AMD EPYC 9755).", "single points in HSE06, then DD-PBE0, with the search for lower states, in our DFT code, 8 runs (111 atoms): 30 to 51 s each on one H100.", "relaxations of the film with the guest taken out, in r²SCAN at the searches' cutoff, in our DFT code, 2 runs (110 atoms): 552 to 623 s each on 4 vCPUs (AMD EPYC 9755).", "single points in r²SCAN, with the search for lower states, in our DFT code (110 atoms): 60 s on 8 vCPUs (AMD EPYC 9755).", "the free atom in r²SCAN, in our DFT code (1 atoms): 245 s on 8 vCPUs (AMD EPYC).", "the free atom in r²SCAN+rVV10, in our DFT code (1 atoms): 95 s on 8 vCPUs (AMD EPYC).", "the free atom in PBEsol, in our DFT code (1 atoms): 60 s on 8 vCPUs (AMD EPYC).", "the free atom in HSE06, in our DFT code (1 atoms): 80 s on 8 vCPUs (AMD EPYC).", "the free atom in DD-PBE0, in our DFT code (1 atoms): 124 s on 8 vCPUs (AMD EPYC).", "the guest's own crystal, relaxed in r²SCAN, in our DFT code (2 atoms): 14 s on 8 vCPUs (AMD EPYC).", "the guest's own crystal, relaxed in r²SCAN+rVV10, in our DFT code (2 atoms): 18 s on 8 vCPUs (AMD EPYC).", "the guest's own crystal, relaxed in PBEsol, in our DFT code (2 atoms): 10 s on 8 vCPUs (AMD EPYC)."]}